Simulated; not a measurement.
{"formula": "K2MnCl6", "space_group": "Fm-3m", "property": "electric field gradients and quadrupole couplings", "method": {"name": "r²SCAN+U (U = 1.7 eV on Mn)", "program": "dft", "known_error": "In our tests on 74 crystals, none a known magnet or with a U, 83 quadrupole couplings lay typically 10% from the measured ones, but small ones can be far off, and in four salts with nearly degenerate d orbitals Fe's Mössbauer splittings were mostly 1.6 to 3 times too large."}, "notes": ["The gradients are for atoms at rest. Vzz is the tensor's principal value of largest size. A coupling is the size of eQVzz/h, for the isotope's tabulated quadrupole moment Q (Stone, IAEA, INDC(NDS)-0833, 2021).", "The gradients are those of the magnetic state, whose order, uneven filling of the orbitals or slight distortion can give a site a gradient or an asymmetry that the structure's symmetry forbids. Where it makes a site's atoms differ, the largest is given. An NQR line leaves out the hyperfine field of that order, which would split it.", "The remaining notes are on the crystal's structure and ground state.", "In our tests on five chlorides and bromides, the gap in r²SCAN with a U was up to 1.5 eV too narrow.", "r²SCAN+U can choose the wrong magnetic order, or give one to a crystal that really has none."], "structure": {"cell": {"a": 9.711}, "sites": [["K", "8c", 0.25, 0.25, 0.25], ["Mn", "4a", 0, 0, 0], ["Cl", "24e", 0.2359, 0, 0]], "relaxed_in": "r²SCAN+U (U = 1.7 eV on Mn)", "starting_structure": "a measured one from the Crystallography Open Database"}, "values": {"sites": {"K": {"Vzz_1e21_V_per_m2": 0.0}, "Mn": {"Vzz_1e21_V_per_m2": -0.011, "asymmetry": 0.0, "isotope": "55Mn", "quadrupole_coupling_size_MHz": 0.09, "highest_NQR_line_MHz": 0.027}, "Cl": {"Vzz_1e21_V_per_m2": 19.2, "asymmetry": 0.0, "Vzz_axis": "along ⟨100⟩ (towards a neighbouring Mn)", "isotope": "35Cl", "quadrupole_coupling_size_MHz": 37.9, "highest_NQR_line_MHz": 18.9}}}, "ground_state": {"method": "r²SCAN+U", "program": "dft", "energy_above_hull_meV_per_atom": 0, "magnetic_order": "antiferromagnetic"}, "notes_on_the_results": {"notes": ["Among the atoms of Cl, Vzz lies along 3 different directions.", "By Löwdin's projections, Cl's p orbital along the axis of Vzz holds 1.62 electrons, and the two across it 1.94 each on average. These counts move charge from anions to cations, so they compare only between sites with like neighbours, and to about 0.03 electron. In our tests such counts followed large changes of a gradient, but not always those of about 10%."]}, "run_times": {"this_property": ["r²SCAN+U single point with electric field gradients (18 atoms, 108 k-points, spin-polarised): 14 s on 16 vCPUs (AMD EPYC).", "r²SCAN+U single point (18 atoms, 108 k-points, spin-polarised): 14 s on 16 vCPUs (AMD EPYC).", "Together these used 7.5 vCPU-minutes."]}}